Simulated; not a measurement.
{"formula": "LaCo3Ga2", "space_group": "P6/mmm", "property": "magnetocrystalline anisotropy and orbital moments", "method": {"name": "r²SCAN with spin–orbit coupling, in the projected form, by second variation, summed by tetrahedra, without the spins' canting", "program": "dft", "known_error": "On 20 ferromagnetic metals in our tests, given their measured structures and orders, it had the measured easy direction for 16 and the anisotropy constant within a factor of two for 10, but another order can reverse its sign. r²SCAN has no unique form for spins that can tilt. On 60 random magnets with small cells, in the DFT code but with smearing, older PAW data and coarser k-meshes, the spin–orbit part in its multicollinear form, which we trust less, differed from the projected form's by a median of 21%, and had the other sign for 6."}, "notes": ["In the calculated order, spins are parallel out to 2.69 Å, and opposed in all of the Co–Co pairs at 3.79 Å and in 2/3 at 4.65 Å. The real crystal's pattern can be another.", "The anisotropy is for 0 K, and includes the dipolar energy. We haven't tested the orbital moments against measurements.", "The remaining notes are on the crystal's structure and ground state.", "A crystal with this formula and space group has been made, but this one began from another, predicted structure, and needn't have the same arrangement of atoms.", "r²SCAN puts the magnetic metals Cr, Fe and Co too low in energy beside many of their compounds, so one that has been made can seem unstable, most of all where that element is among its competing phases.", "r²SCAN can give a metal moments that are too large, or that the real one lacks, and can choose the wrong order."], "values": {"anisotropy_constant_MJ_per_m3": -1.13, "anisotropy_energy_meV_per_magnetic_atom": -0.22, "easy_plane_at_right_angles_to": "c", "direction_is_clear_of_the_k_point_error": true, "orbital_moments_μB": {"spins along c": {"Co": 0.086}, "spins along a": {"Co": 0.077}}}, "structure": {"cell": {"a": 5.379, "c": 3.786}, "sites": [["La", "1a", 0, 0, 0], ["Co", "3g", 0.5, 0, 0.5], ["Ga", "2c", "1/3", "2/3", 0]], "relaxed_in": "r²SCAN", "starting_structure": "a calculated one from the Alexandria database"}, "ground_state": {"method": "r²SCAN", "program": "dft", "energy_above_hull_meV_per_atom": 176, "magnetic_order": "antiferromagnetic"}, "notes_on_the_results": {"notes": ["Spin–orbit coupling is added to the collinear state by second variation. In r²SCAN the spin moments within atomic spheres are Co ±1.45 μB.", "The spins lie in the plane at right angles to c. Along c they cost 0.223 meV per magnetic atom more, so K = −1.13 MJ/m³, to within about 0.02 from the k-points and how they are summed.", "In meV per magnetic atom, the energy along a less that along c is made of −0.194 from spin–orbit coupling in second variation with smearing, −0.006 from removing the smearing and −0.023 from the dipolar fields between the atoms (without a sample's shape). Half the change in each element's spin–orbit energy is La −0.094, Co −0.061, Ga −0.036. That splits what two elements cause together equally between them, and would add up to the first part if second order were exact.", "Orbital moments are means over a site's atoms, projected on orthogonalised (Löwdin) atomic orbitals, in second variation, and positive where parallel to the atom's spin.", "The dipolar part is summed over the spin density of the run without spin–orbit coupling. It leaves out each atom's field on itself, taking an atom to be all the points that lie nearest to it. With touching spheres as the atoms, it would be −0.021 meV per magnetic atom, in place of −0.023.", "In its projected form, r²SCAN sees the spin density only along the direction that is being tested, so a tilt of the spins away from that direction has no exchange field. Symmetry lets the spins cant when they lie along some of these directions. The projected form leaves out the energy of that canting, which can exceed the whole anisotropy, and reverse its sign.", "The finest k-mesh has 1,960 points. The directions' energies are summed on it by tetrahedra, which have no smearing but converge more slowly with the k-mesh. The density, the spin and orbital moments and the elements' shares have a Gaussian smearing of 0.1 eV. The PAW data and the cutoff, of 561 eV, are the defaults of the DFT code.", "The remaining notes are on the crystal's structure and ground state.", "Another structure of this formula, one built by analogy with a form of CeCo₃Ga₂, in space group P-62m, lies 29 meV per atom below the crystal."]}, "run_times": {"this_property": ["r²SCAN single point (12 atoms, 245 k-points, spin-polarised): 28 s on 4 vCPUs (Intel Xeon).", "NumPy and SciPy, dipolar sum over the spin density: 7 s on 4 vCPUs (Intel Xeon).", "r²SCAN single point with force-theorem magnetic anisotropy, continued from the converged state (12 atoms, 245 k-points, 1,960-point k-mesh for the non-self-consistent bands, spin-polarised): 6.8 min on 4 vCPUs (Intel Xeon).", "Together these used 29 vCPU-minutes."]}}